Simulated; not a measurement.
{"formula": "Sr2CuZn7", "space_group": "P-4m2", "property": "electric field gradients and quadrupole couplings", "method": {"name": "r²SCAN", "program": "dft", "known_error": "In our tests on 74 crystals, 83 quadrupole couplings of various elements lay typically 10% from the measured ones, and within 25% four times in five, though small ones can be far off."}, "notes": ["The gradients are for atoms at rest. Vzz is the tensor's principal value of largest size. A coupling is the size of eQVzz/h, for the isotope's tabulated quadrupole moment Q (Stone, IAEA, INDC(NDS)-0833, 2021). A site's number counts its element's sites in the structure's order."], "caution": "Some of these results are doubtful; see the notes after them.", "values": {"sites": {"Sr": {"Vzz_1e21_V_per_m2": -0.59, "asymmetry": 0.01, "isotope": "87Sr", "quadrupole_coupling_size_MHz": 4.37, "highest_NQR_line_MHz": 0.728}, "Cu": {"Vzz_1e21_V_per_m2": 3.3, "asymmetry": 0.0, "Vzz_axis": "along c", "isotope": "63Cu", "quadrupole_coupling_size_MHz": 17.5, "highest_NQR_line_MHz": 8.77}, "Zn1": {"Vzz_1e21_V_per_m2": 1.33, "asymmetry": 0.0, "isotope": "67Zn", "quadrupole_coupling_size_MHz": 3.92, "highest_NQR_line_MHz": 1.18}, "Zn2": {"Vzz_1e21_V_per_m2": -0.28, "asymmetry": 0.0, "isotope": "67Zn", "quadrupole_coupling_size_MHz": 0.82, "highest_NQR_line_MHz": 0.246}, "Zn3": {"Vzz_1e21_V_per_m2": -0.52, "asymmetry": 0.0, "isotope": "67Zn", "quadrupole_coupling_size_MHz": 1.54, "highest_NQR_line_MHz": 0.462}, "Zn4": {"Vzz_1e21_V_per_m2": 0.63, "asymmetry": 0.26, "isotope": "67Zn", "quadrupole_coupling_size_MHz": 1.87, "highest_NQR_line_MHz": 0.552}, "Zn5": {"Vzz_1e21_V_per_m2": -0.88, "asymmetry": 0.59, "isotope": "67Zn", "quadrupole_coupling_size_MHz": 2.59, "highest_NQR_line_MHz": 0.735}}}, "structure": {"cell": {"a": 4.378, "c": 10.299}, "sites": [["Sr", "2g", 0, 0.5, 0.2456], ["Cu", "1a", 0, 0, 0], ["Zn", "1b", 0.5, 0.5, 0], ["Zn", "1c", 0.5, 0.5, 0.5], ["Zn", "1d", 0, 0, 0.5], ["Zn", "2g", 0, 0.5, 0.6299], ["Zn", "2g", 0, 0.5, 0.8826]], "relaxed_in": "r²SCAN", "starting_structure": "a calculated one from the Alexandria database"}, "ground_state": {"method": "r²SCAN", "program": "dft", "energy_above_hull_meV_per_atom": 37, "magnetic_order": "none"}, "notes_on_the_results": {"notes": ["By Löwdin's projections, Cu's d orbitals hold 9.82 electrons, and dxy + dx²−y² − (dxz + dyz)/2 − dz² is 0.00, with z along the axis of Vzz. These counts move charge from anions to cations, so they compare only between sites with like neighbours, and to about 0.03 electron. A positive imbalance makes Vzz more positive, but uneven p orbitals, which aren't counted, often outweigh it.", "At Sr, Zn1, Zn2, Zn3, Zn4 and Zn5, a coarser mesh of k-points may change the gradient by up to a quarter, or by 0.04 × 10²¹ V/m² where it is small."]}, "run_times": {"this_property": ["r²SCAN single point with electric field gradients, 2 runs (10 atoms): 19 s (968 k-points) and 27 s (1,960 k-points) on 16 vCPUs (AMD EPYC).", "r²SCAN single point (10 atoms, 432 k-points): 44 s on 4 vCPUs (AMD EPYC).", "Together these used 15 vCPU-minutes."]}}